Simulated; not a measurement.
{"formula": "Y3Pd2", "space_group": "P4/mbm", "property": "Bader charges", "method": {"name": "r²SCAN, with Bader's analysis of the density", "program": "our DFT code", "known_error": "In our tests on over 100 crystals, our DFT code's and VASP's mean charges of an element differed by 0.01 e in the median, and by about 0.3 e at most, in perchlorates, where our DFT code's match a calculation with all the electrons."}, "notes": ["Sites are numbered by element in the order of the structure's list, and are given only where an element's atoms differ by 0.05 e or more.", "A Bader charge is not an oxidation state: in a salt it's usually smaller, and in an alloy it also counts how the atoms share the space.", "Our own script averages the atoms' charges, and gives any maximum of the density on a bond between two like atoms of a non-metal or metalloid to those atoms.", "Electrons between the atoms, as in an electride, count as an atom's unless the density has a maximum there."], "values": {"mean_charges_e": {"Y": 1.34, "Pd": -2.02}, "charges_of_unlike_sites_e": {"Y1": 0.93, "Y2": 1.55}, "mean_basin_volumes_Å3": {"Y": 19.3, "Pd": 31.3}}, "structure": {"cell": {"a": 7.746, "c": 4.017}, "sites": [["Y", "2a", 0, 0, 0], ["Y", "4h", 0.1631, 0.6631, 0.5], ["Pd", "4g", 0.3669, 0.8669, 0]], "relaxed_in": "r²SCAN", "starting_structure": "a calculated one from the Open Quantum Materials Database"}, "ground_state": {"method": "r²SCAN", "program": "our DFT code", "energy_above_hull_meV_per_atom": 23, "magnetic_order": "none"}, "notes_on_the_results": {"notes": ["The remaining notes are on the crystal's structure and ground state.", "Another structure of this formula, one from the Materials Project in space group R-3, lies 10 meV per atom below the crystal."]}, "run_times": {"this_property": ["Our DFT code, r²SCAN single point with Bader charges (10 atoms, 384 k-points): 26 s on 4 vCPUs (AMD EPYC)."]}}